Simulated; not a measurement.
{"formula": "FeVO4", "space_group": "Pnc2", "property": "refractive index and optical absorption", "method": {"name": "r²SCAN+U by independent particles, moved to HSE06's gap, without excitons, local fields, phonons or spin–orbit coupling", "program": "dft", "known_error": "We have no test on magnets, and in our tests on 54 other crystals with direct gaps over 1.2 eV, it missed the refractive index measured below the gap by 3% on average."}, "notes": ["In a magnet one shift for all transitions is crude, and those within an ion's own shell, which colour many such crystals, are missing.", "The onsets share the error of HSE06's gap. In our tests on 44 magnetic insulators of 3d metals, HSE06 missed the measured gap, mostly an edge of absorption, by 0.7 eV on average, and was usually too wide.", "Coordinates of k are in the reciprocal axes of the conventional cell.", "The remaining notes are on the crystal's structure and ground state.", "In our tests on oxides, the gap in r²SCAN with a U missed measured ones by 0.5 eV on average, and was about as often too wide as too narrow.", "r²SCAN+U can choose the wrong magnetic order, or give one to a crystal that really has none."], "caution": "The crystal's structure or ground state is in some doubt; see the notes after the results.", "values": {"refractive_index_at_long_wavelengths": 2.62, "electronic_permittivity": 6.84, "refractive_index_at_589_nm": 2.84, "refractive_index_at_589_nm_by_polarisation": {"along a": 2.94, "along b": 2.97, "along c": 2.59}, "birefringence_at_long_wavelengths": 0.287, "birefringence_at_589_nm": 0.381, "abbe_number": 8.4, "onset_of_direct_absorption_at_1_per_μm_eV": 3.03, "onset_above_band_gap_eV": 0.2, "onset_of_direct_absorption_at_10_per_μm_eV": 3.16, "direct_absorption_at_589_nm_per_μm": 0, "efficiency_of_an_ideal_solar_cell_0.5_μm_thick_by_direct_absorption_percent": 3.8}, "structure": {"cell": {"a": 4.815, "b": 4.469, "c": 5.604}, "sites": [["Fe", "2a", 0, 0, 0], ["V", "2b", 0.5, 0, 0.3571], ["O", "4c", 0.1881, 0.2143, 0.2801], ["O", "4c", 0.3429, 0.7465, 0.5428]], "relaxed_in": "r²SCAN+U (U = 2.5 eV on Fe and 1 eV on V)", "starting_structure": "a calculated one from the Open Quantum Materials Database"}, "ground_state": {"method": "r²SCAN+U", "program": "dft", "energy_above_hull_meV_per_atom": 33, "magnetic_order": "antiferromagnetic"}, "notes_on_the_results": {"notes": ["Every transition is moved up by 0.94 eV, which makes the least direct gap 3.03 eV, as in HSE06. The band gap in HSE06 is 2.83 eV, and without phonons nothing is absorbed between the two.", "The transition across r²SCAN+U's least direct gap, at a point near k = (0.24, 0.08, 0.5), is weak: its Kane energy 2|p|²/m is 0.09 eV, as a mean over polarisations (0.03 along a, 0.22 along b and 0.00 along c). No transition at that point up to 3.0 eV higher has a mean Kane energy of 1 eV.", "The polarisations' onsets lie close together: their spread, from where one reaches 1 per μm to where all do, is 0.03 eV.", "Up to 10 eV, the mean ε₂, smoothed by 0.1 eV, has a peak of 11 at 4.2 eV.", "Sunlight (AM1.5G) offers 2.9 mA/cm² above the band gap of 2.83 eV, of which a film 500 nm thick on a mirror, with no reflection at its front, absorbs 1.7 by direct transitions. With only the radiative loss of a perfect absorber with that gap, a film's efficiency would be 3.8%.", "The remaining notes are on the crystal's structure and ground state.", "Another structure of this formula, a measured one (COD 1525160) in space group P-1, lies 33 meV per atom below the crystal."]}, "run_times": {"this_property": ["HSE06 single point with band energies (12 atoms, 64 k-points, bands at 5 k-points, spin-polarised): 40 s on 16 vCPUs (AMD EPYC).", "r²SCAN+U single point with independent-particle optics (12 atoms, 300 k-points, 150-point k-mesh for the optics, 103 bands, k·p interpolation between the k-points, spin-polarised): 47 s on 16 vCPUs (AMD EPYC).", "r²SCAN+U single point with independent-particle optics (12 atoms, 300 k-points, 1 k-point for the optics, 37 empty bands, spin-polarised): 50 s on 16 vCPUs (AMD EPYC).", "Together these used 37 vCPU-minutes."]}}